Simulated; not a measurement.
{"material": "amorphous Mg₂Ta₂O₇ on monolayer WS₂", "family": "amorphous insulators on monolayer channels", "design": {"channel": "WS2", "host": "Ta", "guest": "Mg", "share": 0.5, "nitrogen": 0}, "what": "one periodic stack of amorphous Mg₂Ta₂O₇ and monolayer WS₂, with two interfaces", "formula": "Mg22Ta22W12H8O81S24", "method": "A stack is periodic, with one perfect trigonal prismatic sheet of 12 formula units between the two faces of a film of the insulator. The film was melted and quenched alone by the learned potential PET-MAD, with every mass set to 25 u, and four hydrogens on each face, which extra anions balance (two H₂O in an oxide). Restraints kept it within 21 Å, the anions apart, and each hydrogen on an anion near its face. That potential, with D3's dispersion, laid the sheet on the film and set the stack's height. Then r²SCAN+rVV10 relaxed its atoms for up to about eight steps at Γ, and r²SCAN at one other k-point lined up the sheet and the film's middle by the potentials at their atoms. The insulator's edges are medians over 6 cells of the glass alone, which PET-MAD quenched and r²SCAN relaxed. They are from PBE0 with 1/ε∞ of exact exchange, in one snapshot of PET-MAD's zero-point and 300 K vibrations. The sheet is cut from the 2H crystal, as r²SCAN+rVV10 relaxes that. Its edges are the free sheet's in HSE06, each moved as spin–orbit coupling moves r²SCAN's. The code is our DFT code, but for the crystal, the spin–orbit shifts and the glass's ε∞, which are VASP's.", "check_against_measurements": {"summary": "This method failed its check, against 20 barriers for holes by photoemission on MoS₂ and WS₂ of one or more layers. A change of insulator was 1.31 eV off (root mean square), where 0.5 was allowed and predicting no change gives 1.28. The values were 1.0 eV off, and the worst, one each of TiO₂ and ZnO, 2.5 eV. Three changes of channel on silica were 0.95 eV off, against 0.57. Six conduction edges by internal photoemission were from 0.4 eV too low to 1.4 eV too high. These figures are from before hydrogen was tethered to the anions in the melt. The channel's gap, which the barrier for electrons subtracts, is unchecked, as are the density, the permittivity and the bonds.", "properties": {}}, "caveats": ["The barriers rest on the dipoles of the film's faces, which the potential and the assumed amount of hydrogen set, and the standard errors leave that out. The potential feels no long-range field, and nothing keeps a film unpolarised. So a stack's barriers are for the film's middle, between faces whose own can differ by 2 eV. An insulator that is grown on a sheet may meet it quite differently, and its screening of the sheet's gap isn't included.", "A stack has a gap if r²SCAN gives it over 0.3 eV at its one k-point. The others are averaged in, and the mean is unsound if they are the majority.", "By our own rule, a cell is partly crystallised if its cations' strongest Bragg peak is over half a perfect crystal's. Glassy ones have 0.15 to 0.4 of it, and some lie between.", "The hybrid's gaps of these glasses can miss those of real films by about 2 eV either way. Silica's is 9.9 eV against a measured 8.9 (Afanas'ev and Stesmans, 2000).", "The quick quench leaves defects in some films, such as molecules of water, or silicon with under four anions."], "this_stack": {"electron_barrier_ev": 1.754, "hole_barrier_ev": 2.447, "r2scan_gap_at_one_k_point_ev": 2.474}, "mean_of_all_stacks": {"electron_barrier_ev": 1.782, "hole_barrier_ev": 2.42, "percent_with_a_gap": 100.0}, "partly_crystallised": false, "strongest_bragg_peak_of_the_cations": 0.226, "closest_pair_across_without_hydrogen": {"atoms": "S–O", "angstrom": 3.0}, "hydrogens_on_no_anion": 0, "oxygens_with_two_or_more_hydrogens": 1, "quench_ps": 15.6, "structure_from_learned_potential": {"lattice_angstrom": [[10.97, 0.0, 0.0], [-5.485, 9.5, 0.0], [0.0, 0.0, 25.906]], "sites_fractional": [["W", 0.1751, 0.6725, 0.0613], ["S", 0.8422, 0.3381, 0.0016], ["S", 0.8415, 0.339, 0.1217], ["W", 0.3418, 0.0056, 0.061], ["S", 0.0079, 0.6712, 0.0007], ["S", 0.0077, 0.6722, 0.1213], ["W", 0.1753, 0.1723, 0.0606], ["S", 0.841, 0.8389, 0.0009], ["S", 0.8422, 0.839, 0.1213], ["W", 0.3411, 0.5048, 0.0612], ["S", 0.0078, 0.1721, 0.0011], ["S", 0.0083, 0.1721, 0.1211], ["W", 0.5071, 0.8386, 0.0621], ["S", 0.1747, 0.5051, 0.0011], ["S", 0.1752, 0.5058, 0.1215], ["W", 0.5087, 0.3387, 0.0605], ["S", 0.175, 0.0056, 0.0005], ["S", 0.1743, 0.0055, 0.1208], ["W", 0.676, 0.6716, 0.0615], ["S", 0.3414, 0.3392, 0.0003], ["S", 0.3428, 0.3395, 0.1203], ["W", 0.8414, 0.0048, 0.0614], ["S", 0.5088, 0.6724, 0.0025], ["S", 0.508, 0.6714, 0.1218], ["W", 0.6745, 0.1721, 0.0615], ["S", 0.3422, 0.8385, 0.0011], ["S", 0.3409, 0.8397, 0.1219], ["W", 0.8413, 0.5051, 0.0612], ["S", 0.5092, 0.1717, 0.0004], ["S", 0.5079, 0.1726, 0.1214], ["W", 0.0079, 0.8384, 0.0608], ["S", 0.6759, 0.5058, 0.0007], ["S", 0.6747, 0.5043, 0.1215], ["W", 0.0084, 0.3389, 0.0615], ["S", 0.6733, 0.0038, 0.0021], ["S", 0.6751, 0.006, 0.1219], ["O", 0.9483, 0.3505, 0.6989], ["Mg", 0.1082, 0.2978, 0.381], ["Mg", 0.7993, 0.8279, 0.32], ["Ta", 0.8278, 0.3675, 0.5946], ["O", 0.2786, 0.5286, 0.3695], ["Ta", 0.2765, 0.6983, 0.4025], ["O", 0.1717, 0.9144, 0.8246], ["O", 0.7897, 0.1732, 0.6083], ["O", 0.7939, 0.4453, 0.3269], ["O", 0.4696, 0.8042, 0.411], ["Ta", 0.3742, 0.4558, 0.4723], ["O", 0.8718, 0.4817, 0.78], ["O", 0.7297, 0.9999, 0.3901], ["O", 0.9399, 0.5527, 0.6357], ["O", 0.5101, 0.2073, 0.8312], ["O", 0.2033, 0.2081, 0.2181], ["O", 0.3715, 0.9964, 0.6547], ["O", 0.285, 0.8566, 0.5546], ["Ta", 0.9972, 0.8751, 0.8009], ["O", 0.7768, 0.505, 0.5617], ["O", 0.6531, 0.3018, 0.6278], ["O", 0.0824, 0.9509, 0.7309], ["Ta", 0.9409, 0.4459, 0.4549], ["O", 0.305, 0.5784, 0.482], ["Ta", 0.615, 0.2812, 0.319], ["O", 0.3354, 0.1244, 0.5449], ["Mg", 0.6433, 0.7925, 0.4069], ["O", 0.3531, 0.0896, 0.4433], ["O", 0.2267, 0.9909, 0.2639], ["Mg", 0.7618, 0.5625, 0.3824], ["O", 0.9085, 0.7325, 0.8603], ["Ta", 0.5022, 0.1795, 0.6785], ["Mg", 0.6646, 0.1849, 0.8662], ["O", 0.2123, 0.2964, 0.5079], ["O", 0.3167, 0.3362, 0.411], ["O", 0.2417, 0.7908, 0.4592], ["Mg", 0.7925, 0.5302, 0.8402], ["O", 0.1286, 0.9263, 0.375], ["O", 0.6196, 0.5014, 0.8093], ["O", 0.7631, 0.2825, 0.5256], ["O", 0.6375, 0.1281, 0.7012], ["Ta", 0.3596, 0.7333, 0.7287], ["O", 0.6342, 0.1718, 0.3724], ["O", 0.379, 0.1605, 0.7356], ["O", 0.9536, 0.2821, 0.3378], ["O", 0.179, 0.7132, 0.7008], ["Mg", 0.2213, 0.6614, 0.5286], ["O", 0.7726, 0.4567, 0.444], ["O", 0.6369, 0.3493, 0.7288], ["Mg", 0.9802, 0.4659, 0.307], ["O", 0.5833, 0.9318, 0.5867], ["O", 0.5033, 0.9735, 0.8665], ["Mg", 0.6516, 0.3981, 0.5059], ["O", 0.81, 0.9963, 0.2919], ["Mg", 0.3721, 0.0077, 0.8223], ["O", 0.2647, 0.8011, 0.3496], ["O", 0.2997, 0.2892, 0.8059], ["Mg", 0.9785, 0.8898, 0.4294], ["O", 0.9393, 0.785, 0.2996], ["O", 0.2401, 0.6465, 0.6059], ["O", 0.9953, 0.0431, 0.8092], ["O", 0.2567, 0.5282, 0.6964], ["O", 0.9813, 0.2997, 0.4453], ["Ta", 0.8405, 0.6702, 0.6064], ["O", 0.4755, 0.4574, 0.722], ["Ta", 0.2462, 0.1191, 0.392], ["O", 0.3758, 0.4226, 0.2836], ["O", 0.694, 0.1882, 0.2795], ["Ta", 0.3046, 0.1898, 0.2751], ["Ta", 0.7793, 0.1176, 0.3298], ["O", 0.7593, 0.3853, 0.8899], ["O", 0.8565, 0.9953, 0.6567], ["O", 0.4991, 0.2746, 0.2578], ["Mg", 0.9825, 0.2042, 0.6498], ["Mg", 0.8461, 0.0769, 0.8318], ["Mg", 0.5616, 0.012, 0.4181], ["O", 0.3868, 0.2637, 0.6397], ["O", 0.85, 0.042, 0.5229], ["O", 0.425, 0.6638, 0.7807], ["Mg", 0.1677, 0.1471, 0.7587], ["O", 0.0739, 0.1035, 0.4236], ["Ta", 0.1205, 0.8225, 0.3048], ["Ta", 0.5032, 0.8185, 0.8349], ["O", 0.0557, 0.4039, 0.2445], ["Ta", 0.4747, 0.3241, 0.7888], ["O", 0.323, 0.4348, 0.6056], ["Ta", 0.1072, 0.5385, 0.6539], ["O", 0.0856, 0.6556, 0.2774], ["O", 0.8073, 0.7639, 0.3949], ["O", 0.0221, 0.5348, 0.5148], ["O", 0.8432, 0.7459, 0.759], ["O", 0.1033, 0.1448, 0.592], ["O", 0.7341, 0.6508, 0.6637], ["Ta", 0.2604, 0.9545, 0.5012], ["Ta", 0.7005, 0.0714, 0.5409], ["Mg", 0.6877, 0.5658, 0.7346], ["O", 0.7796, 0.1941, 0.7972], ["O", 0.3958, 0.1606, 0.3418], ["Mg", 0.9232, 0.964, 0.5848], ["Ta", 0.3272, 0.3945, 0.6765], ["Mg", 0.171, 0.8907, 0.6789], ["O", 0.5675, 0.4314, 0.3536], ["O", 0.1543, 0.2464, 0.697], ["O", 0.6875, 0.8857, 0.8257], ["Ta", 0.4532, 0.5177, 0.3534], ["O", 0.5665, 0.0301, 0.4906], ["O", 0.4309, 0.6852, 0.8885], ["Mg", 0.0188, 0.1718, 0.4847], ["Mg", 0.6767, 0.995, 0.6579], ["O", 0.3968, 0.876, 0.7773], ["Mg", 0.8915, 0.8597, 0.6936], ["O", 0.5264, 0.5844, 0.4266], ["O", 0.8003, 0.7716, 0.5618], ["O", 0.4807, 0.415, 0.5193], ["O", 0.5835, 0.6928, 0.331], ["O", 0.8134, 0.1479, 0.8952], ["O", 0.0765, 0.9089, 0.4959], ["O", 0.0536, 0.5596, 0.401], ["Ta", 0.798, 0.316, 0.7448], ["Mg", 0.3928, 0.8519, 0.6133], ["O", 0.023, 0.385, 0.6053], ["O", 0.492, 0.8214, 0.679], ["Ta", 0.2882, 0.2557, 0.5714], ["O", 0.0063, 0.8356, 0.6317], ["O", 0.1871, 0.1964, 0.3295], ["H", 0.1528, 0.1349, 0.193], ["H", 0.4402, 0.4703, 0.2556], ["H", 0.08, 0.3305, 0.2426], ["H", 0.1086, 0.4718, 0.218], ["H", 0.8383, 0.3956, 0.9094], ["H", 0.4575, 0.687, 0.924], ["H", 0.7978, 0.0943, 0.926], ["H", 0.9749, 0.7537, 0.8879]]}, "structure_after_r2scan": {"lattice_angstrom": [[10.97, 0.0, 0.0], [-5.485, 9.5, 0.0], [0.0, 0.0, 25.906]], "sites_fractional": [["W", 0.1914, 0.6511, 0.0626], ["S", 0.8581, 0.318, 0.0024], ["S", 0.8576, 0.317, 0.1234], ["W", 0.358, 0.984, 0.0625], ["S", 0.0243, 0.6506, 0.002], ["S", 0.0247, 0.6511, 0.1233], ["W", 0.1913, 0.1507, 0.0622], ["S", 0.8573, 0.8162, 0.002], ["S", 0.8585, 0.8179, 0.1234], ["W", 0.3579, 0.4832, 0.0626], ["S", 0.0239, 0.1504, 0.0016], ["S", 0.0225, 0.1492, 0.1219], ["W", 0.5232, 0.8165, 0.063], ["S", 0.1915, 0.4842, 0.002], ["S", 0.1914, 0.484, 0.123], ["W", 0.525, 0.3174, 0.0624], ["S", 0.1913, 0.9838, 0.0018], ["S", 0.1915, 0.9847, 0.1231], ["W", 0.6917, 0.6503, 0.0633], ["S", 0.3582, 0.3174, 0.0017], ["S", 0.3586, 0.3169, 0.1227], ["W", 0.8568, 0.9828, 0.0623], ["S", 0.5255, 0.6501, 0.003], ["S", 0.5239, 0.6498, 0.1236], ["W", 0.6911, 0.1506, 0.0626], ["S", 0.3577, 0.8173, 0.002], ["S", 0.3572, 0.8175, 0.1235], ["W", 0.8577, 0.484, 0.0629], ["S", 0.5249, 0.1506, 0.0017], ["S", 0.5247, 0.1508, 0.1231], ["W", 0.0247, 0.8176, 0.0626], ["S", 0.6917, 0.4848, 0.0022], ["S", 0.6909, 0.483, 0.1237], ["W", 0.0241, 0.3175, 0.0624], ["S", 0.689, 0.982, 0.0026], ["S", 0.6908, 0.9837, 0.1233], ["O", 0.9503, 0.3614, 0.6986], ["Mg", 0.0944, 0.2997, 0.3803], ["Mg", 0.7898, 0.8309, 0.321], ["Ta", 0.8318, 0.3787, 0.5906], ["O", 0.2668, 0.5263, 0.3712], ["Ta", 0.2624, 0.6954, 0.4054], ["O", 0.1733, 0.9234, 0.8236], ["O", 0.7913, 0.1836, 0.6044], ["O", 0.7851, 0.4474, 0.3237], ["O", 0.456, 0.8096, 0.4088], ["Ta", 0.364, 0.4633, 0.4722], ["O", 0.8722, 0.4893, 0.7793], ["O", 0.7171, 0.0048, 0.3891], ["O", 0.9415, 0.5617, 0.6326], ["O", 0.5145, 0.2148, 0.8284], ["O", 0.18, 0.215, 0.2221], ["O", 0.3753, 0.0086, 0.6537], ["O", 0.2747, 0.8646, 0.5573], ["Ta", 0.9987, 0.8832, 0.7996], ["O", 0.7706, 0.5117, 0.5602], ["O", 0.6563, 0.3103, 0.6251], ["O", 0.0837, 0.9587, 0.7297], ["Ta", 0.9239, 0.4414, 0.459], ["O", 0.2898, 0.5847, 0.4792], ["Ta", 0.6035, 0.2849, 0.3176], ["O", 0.3373, 0.1383, 0.543], ["Mg", 0.6319, 0.7987, 0.4072], ["O", 0.3475, 0.09, 0.4418], ["O", 0.2059, 0.9925, 0.2652], ["Mg", 0.7619, 0.5714, 0.3796], ["O", 0.9107, 0.739, 0.8588], ["Ta", 0.5061, 0.1926, 0.6766], ["Mg", 0.6666, 0.1909, 0.8648], ["O", 0.2046, 0.3063, 0.5082], ["O", 0.3166, 0.3405, 0.4127], ["O", 0.2343, 0.7959, 0.4617], ["Mg", 0.7952, 0.5358, 0.8404], ["O", 0.1185, 0.9336, 0.3744], ["O", 0.6228, 0.5091, 0.8091], ["O", 0.7605, 0.2885, 0.5215], ["O", 0.6403, 0.139, 0.7], ["Ta", 0.3576, 0.7415, 0.7294], ["O", 0.6231, 0.1765, 0.371], ["O", 0.3796, 0.1758, 0.7328], ["O", 0.9411, 0.2853, 0.3361], ["O", 0.1807, 0.7242, 0.6991], ["Mg", 0.2093, 0.6678, 0.5289], ["O", 0.763, 0.4622, 0.4432], ["O", 0.6391, 0.3596, 0.7271], ["Mg", 0.9645, 0.4624, 0.2986], ["O", 0.5817, 0.9398, 0.5868], ["O", 0.5028, 0.9818, 0.8667], ["Mg", 0.6413, 0.4084, 0.5052], ["O", 0.803, 0.9999, 0.2914], ["Mg", 0.3735, 0.015, 0.8229], ["O", 0.2376, 0.7903, 0.3513], ["O", 0.3018, 0.296, 0.8065], ["Mg", 0.97, 0.897, 0.4301], ["O", 0.9204, 0.7684, 0.3055], ["O", 0.2402, 0.6527, 0.6046], ["O", 0.997, 0.0509, 0.8088], ["O", 0.2581, 0.5382, 0.6959], ["O", 0.9692, 0.3003, 0.445], ["Ta", 0.8379, 0.6767, 0.6056], ["O", 0.4768, 0.4689, 0.7221], ["Ta", 0.2393, 0.1244, 0.3928], ["O", 0.3687, 0.4276, 0.2835], ["O", 0.6816, 0.189, 0.2781], ["Ta", 0.2905, 0.1933, 0.2751], ["Ta", 0.7676, 0.1203, 0.3283], ["O", 0.7623, 0.3895, 0.8897], ["O", 0.856, 0.0042, 0.656], ["O", 0.4847, 0.2749, 0.2567], ["Mg", 0.9851, 0.2117, 0.6482], ["Mg", 0.8466, 0.0836, 0.8308], ["Mg", 0.5488, 0.0178, 0.4177], ["O", 0.3895, 0.2764, 0.6379], ["O", 0.8434, 0.0435, 0.5218], ["O", 0.4171, 0.6696, 0.7834], ["Mg", 0.1713, 0.1555, 0.758], ["O", 0.0673, 0.1115, 0.4236], ["Ta", 0.1069, 0.8204, 0.3052], ["Ta", 0.504, 0.8269, 0.8356], ["O", 0.062, 0.408, 0.2429], ["Ta", 0.4765, 0.3331, 0.7878], ["O", 0.3185, 0.443, 0.6058], ["Ta", 0.1081, 0.5463, 0.6533], ["O", 0.0768, 0.6592, 0.2734], ["O", 0.7967, 0.7707, 0.3965], ["O", 0.0067, 0.529, 0.5201], ["O", 0.8431, 0.7554, 0.7582], ["O", 0.1015, 0.1524, 0.5913], ["O", 0.7338, 0.6584, 0.6633], ["Ta", 0.2569, 0.9629, 0.5024], ["Ta", 0.6962, 0.0762, 0.5396], ["Mg", 0.6893, 0.5753, 0.7343], ["O", 0.7822, 0.2019, 0.7963], ["O", 0.3855, 0.1665, 0.3409], ["Mg", 0.922, 0.9696, 0.5844], ["Ta", 0.3281, 0.4041, 0.6767], ["Mg", 0.1724, 0.9015, 0.6765], ["O", 0.5628, 0.4385, 0.3532], ["O", 0.1558, 0.2554, 0.6968], ["O", 0.6861, 0.8931, 0.8228], ["Ta", 0.4455, 0.5214, 0.3538], ["O", 0.5569, 0.0322, 0.4909], ["O", 0.4435, 0.7095, 0.8948], ["Mg", 0.0129, 0.1778, 0.4849], ["Mg", 0.6757, 0.0026, 0.6576], ["O", 0.4007, 0.8877, 0.7771], ["Mg", 0.8915, 0.8679, 0.6925], ["O", 0.5157, 0.5925, 0.4265], ["O", 0.7959, 0.7775, 0.5612], ["O", 0.472, 0.4259, 0.5197], ["O", 0.5741, 0.6963, 0.3309], ["O", 0.8087, 0.1463, 0.8952], ["O", 0.0742, 0.9215, 0.4964], ["O", 0.0435, 0.563, 0.4085], ["Ta", 0.7989, 0.3235, 0.744], ["Mg", 0.3909, 0.8581, 0.6136], ["O", 0.0241, 0.3917, 0.6054], ["O", 0.4917, 0.8283, 0.68], ["Ta", 0.2868, 0.2666, 0.5711], ["O", 0.0045, 0.8442, 0.6304], ["O", 0.1802, 0.2051, 0.331], ["H", 0.1012, 0.1386, 0.2047], ["H", 0.4363, 0.4755, 0.2562], ["H", 0.0918, 0.3382, 0.2418], ["H", 0.1266, 0.4851, 0.2213], ["H", 0.84, 0.3975, 0.9096], ["H", 0.4726, 0.647, 0.9086], ["H", 0.7785, 0.0811, 0.9235], ["H", 0.9789, 0.7623, 0.886]]}, "definitions": "The barrier for holes is the channel's valence edge less the insulator's, and that for electrons is the insulator's conduction edge less the channel's. By our own rule, the glass's valence edge passes over one filled level for every 20 anions, which in oxides usually puts it 0.2 to 0.7 eV under the highest, and with nitrogen can put it further. Its conduction edge passes over up to as many empty levels that are spread over fewer than ten atoms.", "run_times": ["r²SCAN and HSE06 on the channel in our DFT code, 2 runs (3 to 12 atoms): 22 to 28 s each on 16 vCPUs (AMD EPYC, Intel Xeon).", "melt, quench and vibrations of the glass with PET-MAD, 6 runs (110 atoms): 1,496 to 3,610 s each on 4 vCPUs (AMD EPYC).", "r²SCAN relaxation of the glass in our DFT code, 6 runs (110 atoms): 138 to 618 s each on 16 vCPUs (AMD EPYC, Intel Xeon).", "levels of the glass in our DFT code, once with HSE06 and twice with dielectric-dependent PBE0, 6 runs (110 atoms): 251 to 332 s each on 16 vCPUs (AMD EPYC).", "melt and quench of the film with PET-MAD, 16 runs (133 atoms): 2,240 to 2,686 s each on 4 vCPUs (AMD EPYC).", "relaxation of the sheet on the film with PET-MAD and D3, 16 runs (169 atoms): 433 to 660 s each on 4 vCPUs (AMD EPYC).", "r²SCAN+rVV10 relaxation of the stack in our DFT code, 16 runs (169 atoms): 65 to 116 s each on 16 vCPUs (AMD EPYC, Intel Xeon)."]}